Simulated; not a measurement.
{"formula": "YMn10Fe2", "space_group": "C222_1", "property": "magnetic ground state among collinear orders", "method": {"name": "r²SCAN", "program": "dft", "known_error": "On metals of V to Ni other than oxides and halides in our tests, it told rightly whether a magnet has a net moment or is an antiferromagnet in 82 of 96, made strong magnets' net moments 14% too large on average, and gave moments to 13 of 22 that have no magnetic order. Its competing phases and elements may have used any of our builds. Put on one zero, their energies agreed within 0.13 meV per atom in nine of ten, but about one magnetic run in fifty ended in another state."}, "notes": ["The moments are spins alone, and a site's is that within a sphere whose radius is about 0.4 of its atom's shortest bond.", "A label such as Mn1 counts that element's sites, in the structure's order.", "r²SCAN puts the magnetic metals Cr, Fe and Co too low in energy beside many of their compounds, so one that has been made can seem unstable, most of all where that element is among its competing phases.", "Plain r²SCAN's moments in the antiferromagnetic metals that we tested were about right where the measured ones are large, but 1 to 2 μB too high where those are about 2 μB or less. Plain r²SCAN also gives moments, small or large, to many metals that have no magnetic order.", "r²SCAN's large moments on Mn made several metals' volumes over 5% too large in our tests."], "caution": "Some of these results are doubtful; see the notes after them.", "values": {"magnetic_order": "antiferromagnetic", "kind_of_order_is_decided_in_this_method": true, "net_moment_μB_per_formula_unit": 0.0, "site_moments_μB": {"Mn1": [3.45, -3.45], "Mn2": [3.41, -3.41], "Mn3": [3.52, -3.52], "Mn4": [3.75, -3.75], "Mn5": [3.7, -3.7], "Mn6": [3.25, -3.25], "Fe": [2.18, -2.18]}, "list_of_orders": [{"order": "spins opposed in half of the Fe–Mn pairs at 2.47 Å, all of the Mn–Mn pairs at 2.48 Å, half of the Fe–Mn pairs at 2.50 Å and all of the Mn–Mn pairs at 2.51 Å", "energy_meV_per_magnetic_atom": -238}, {"order": "spins opposed in none of the Fe–Mn pairs at 2.47 Å, all of the Mn–Mn pairs at 2.48 Å, all of the Fe–Mn pairs at 2.50 Å and all of the Mn–Mn pairs at 2.51 Å (0.6 to 2.0 μB on Fe)", "energy_meV_per_magnetic_atom": -233}, {"order": "the ground state's order (spins opposed in none of the Fe–Mn pairs at 2.47 Å, all of the Mn–Mn pairs at 2.48 Å, half of the Fe–Mn pairs at 2.50 Å and none of the Mn–Mn pairs at 2.51 Å)", "energy_meV_per_magnetic_atom": -227}, {"order": "spins opposed in all of the Fe–Mn pairs at 2.47 Å, none of the Mn–Mn pairs at 2.48 Å, none of the Fe–Mn pairs at 2.50 Å and none of the Mn–Mn pairs at 2.51 Å (1.4 μB on Fe)", "energy_meV_per_magnetic_atom": -210}, {"order": "Fe opposed to Mn (spins opposed in all of the Fe–Mn pairs at 2.47 Å, none of the Mn–Mn pairs at 2.48 Å, all of the Fe–Mn pairs at 2.50 Å and none of the Mn–Mn pairs at 2.51 Å)", "energy_meV_per_magnetic_atom": -28}, {"order": "parallel spins", "energy_meV_per_magnetic_atom": 0}]}, "structure": {"cell": {"a": 8.946, "b": 10.045, "c": 8.731}, "sites": [["Y", "4b", 0, 0.1191, 0.25], ["Mn", "4a", 0.2317, 0, 0], ["Mn", "4a", 0.7742, 0, 0], ["Mn", "8c", 0.0106, 0.1662, 0.8996], ["Mn", "8c", 0.0123, 0.3847, 0.4208], ["Mn", "8c", 0.1412, 0.3833, 0.7408], ["Mn", "8c", 0.2454, 0.3664, 0.2441], ["Fe", "8c", 0.248, 0.2579, 0.9956]], "relaxed_in": "r²SCAN", "starting_structure": "a calculated one from the Alexandria database"}, "ground_state": {"method": "r²SCAN", "program": "dft", "energy_above_hull_meV_per_atom": 71}, "notes_on_the_results": {"notes": ["By their coarse meshes of k-points, the list's energies can be several meV off.", "The crystal's relaxation began in space group Cmcm with 26 atoms in the primitive cell, and didn't keep that symmetry.", "Spins are opposed in all of the Fe–Mn2 pairs at 2.44 Å and in all of the Fe–Mn3 pairs at 2.46 Å.", "This is the lowest state found from 122 collinear starts. The list's distances and energies, per Mn or Fe atom, are from rougher runs with fewer k-points, on one structure from earlier in the search, far from the final one. With the two compared states relaxed and with the full k-points, this state lies 72 meV per Mn or Fe atom below the state that parallel spins led to. The order that is lowest in the list ends 5.7 meV per Mn or Fe atom above this one. Some spins of a parallel start turned over by themselves, so there is no relaxed parallel state to compare with. The list leaves out further states, from −222 up.", "By our own fit to the orders' energies, the couplings compete. So a non-collinear order, which this search leaves out, may be lower."]}}